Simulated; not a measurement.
{"formula": "SnSb4Se7", "space_group": "P-3m1", "property": "effective masses", "method": {"name": "r²SCAN+rVV10 without spin–orbit coupling or phonons, as the bare bands' conductivity masses, averaged over each edge's carriers at 300 K", "program": "The DFT code and BoltzTraP2 26.3.1", "known_error": "In our tests against HSE06 with spin–orbit coupling, r²SCAN's mean masses were 8% off for the electrons of 12 semiconductors and 13% off for the holes of nine, which were mostly too light."}, "notes": ["A carrier's mass is the harmonic mean over directions.", "The distance to the next band is the least at one k-point, among the states within 0.1 eV of the edge.", "A density-of-states mass gives the effective density of states at 300 K, and can lie under the conductivity mass where a band isn't parabolic.", "Spin–orbit coupling on its heavy atoms can change the masses markedly.", "The remaining notes are on the crystal's structure and ground state.", "The ground state's two gaps alone don't show whether spin–orbit coupling has inverted the bands."], "caution": "Some of these results are doubtful; see the notes after them.", "structure": {"cell": {"a": 4.059, "c": 22.803}, "sites": [["Sn", "1a", 0, 0, 0], ["Sb", "2d", "1/3", "2/3", 0.1619], ["Sb", "2d", "1/3", "2/3", 0.4182], ["Se", "1b", 0, 0, 0.5], ["Se", "2c", 0, 0, 0.2283], ["Se", "2d", "1/3", "2/3", 0.649], ["Se", "2d", "1/3", "2/3", 0.9211]], "relaxed_in": "r²SCAN+rVV10", "starting_structure": "a calculated one from the Alexandria database"}, "values": {"electron_mass_mₑ": 0.2, "electron_masses_by_direction_mₑ": {"in the ab plane": 0.17, "along c": 0.31}, "electron_density_of_states_mass_mₑ": 0.17, "effective_density_of_conduction_states_at_300_K_per_cm3": 1.8e+18, "conduction_bottom_at": "A", "distance_to_the_next_conduction_band_eV": 0.14, "hole_mass_mₑ": 0.3, "hole_masses_by_direction_mₑ": {"in the ab plane": 0.33, "along c": 0.24}, "hole_density_of_states_mass_mₑ": 0.28, "effective_density_of_valence_states_at_300_K_per_cm3": 3.6e+18, "valence_top_at": "A", "distance_to_the_next_valence_band_eV": 0.31}, "ground_state": {"method": "r²SCAN+rVV10", "program": "dft", "energy_above_hull_meV_per_atom": 22, "magnetic_order": "none"}, "notes_on_the_results": {"notes": ["Spin–orbit coupling may invert these bands, which would make these masses false.", "The remaining notes are on the crystal's structure and ground state.", "Another structure of this formula, one built by analogy with a form of SnSb₄S₇, in space group P2_1/m, lies 14 meV per atom below the crystal.", "In r²SCAN+rVV10, a gap as narrow as this crystal's is often half the real one, or less."]}, "run_times": {"this_property": ["r²SCAN+rVV10 single point with band energies, 6 runs (12 atoms, 144 k-points): from 9 s (bands at 28 k-points) to 32 s (bands at 320 k-points) on 16 vCPUs (AMD EPYC), summing to 1.8 min.", "BoltzTraP2, band interpolation and Boltzmann transport (12 atoms, 4 bands, 331 irreducible k-points): 15 s on 4 vCPUs (AMD EPYC).", "Together these used 30 vCPU-minutes."]}}